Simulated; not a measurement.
{"formula": "TaWO5", "space_group": "C2/c", "property": "magnetic ordering temperature, exchange couplings and magnons", "method": {"name": "r²SCAN+U (U = 3 eV on W) fit to collinear orders' energies, with a classical Monte Carlo", "program": "The DFT code and UppASD 6.0.2", "known_error": "On oxides and fluorides with a U it was mostly too low, and came within a quarter of the measured ordering temperature for 7 of 9 in our first test but only 1 of 11 in a second, where it gave 0.1 to 2 times the measured one, and it was far too high for a ferromagnetic iodide."}, "notes": ["The couplings are from the energies of collinear orders, with the relaxed crystal held. 16 runs were made, in cells of up to 28 atoms. The k-meshes have 30 to 60 points.", "The magnons are from linear spin-wave theory without anisotropy.", "The Curie–Weiss temperature is much rougher than an ordering temperature, and can have the wrong sign where couplings compete.", "A coupling's neighbours are the number of such pairs that an atom of its first site has, on average.", "With the same couplings, quantum spins S would have mean-field and Curie–Weiss temperatures (S + 1)/S times as large as these classical ones.", "With a U the couplings and magnons may still be too strong. Classical spins order too low, which can hide that in the temperature.", "The values leave out spin–orbit coupling.", "The remaining notes are on the crystal's structure and ground state.", "The gap in r²SCAN+U may be too narrow, but a U on Mo or W can also open a gap in a crystal that is really a metal.", "The magnetic orders were compared without spin–orbit coupling, which is strong on W, and can change which is lowest.", "r²SCAN+U can choose the wrong magnetic order, or give one to a crystal that really has none.", "A U can give moments to a compound with one d electron that really has none, as it does the metal SrVO₃, and VO₂, whose ions really pair."], "caution": "The crystal's structure or ground state is in some doubt; see the notes after the results.", "structure": {"cell": {"a": 8.409, "b": 6.267, "c": 7.117, "beta": 114.77}, "sites": [["Ta", "4e", 0, 0.4714, 0.25], ["W", "4a", 0, 0, 0], ["O", "4e", 0, 0.1437, 0.25], ["O", "8f", 0.0148, 0.3158, 0.9545], ["O", "8f", 0.244, 0.0287, 0.6309]], "relaxed_in": "r²SCAN+U (U = 3 eV on W)", "starting_structure": "a calculated one from the Alexandria database"}, "values": {"neel_temperature_K": 15, "mean_field_temperature_K": 29, "curie_weiss_temperature_K": -26, "model_keeps_the_order": true, "magnon_bandwidth_meV": 15, "fastest_magnon_speed_km_per_s": 7.3, "slowest_magnon_speed_km_per_s": 1.9, "mean_spins_with_what_they_induce_μB": {"W": 1.0}, "chief_couplings": [{"pair": "W–W", "distance_Å": 3.56, "neighbours": 2, "spins": "opposed", "J_meV": -3.11}, {"pair": "W–W", "distance_Å": 5.26, "neighbours": 4, "spins": "parallel", "J_meV": 0.1}, {"pair": "W–W", "distance_Å": 6.27, "neighbours": 2, "spins": "parallel", "J_meV": 0.12}, {"pair": "W–W", "distance_Å": 7.12, "neighbours": 2, "spins": "parallel", "J_meV": -0.11}, {"pair": "W–W", "distance_Å": 7.21, "neighbours": 4, "spins": "opposed", "J_meV": -0.22}]}, "ground_state": {"method": "r²SCAN+U", "program": "dft", "energy_above_hull_meV_per_atom": 29, "magnetic_order": "antiferromagnetic"}, "notes_on_the_results": {"notes": ["They are fitted to E = −Σ J e·e over pairs of unit vectors, so a positive J favours parallel spins. There are 7 couplings, out to 7.2 Å, which take in those of longer bonds. Of the couplings, 2 are too small to tell from none, and taken as none. The fit misses the energies by 0.02 meV per spin, where those energies span 7.5 meV per spin.", "All of one atom's couplings add up to: W +7.51 meV. In such a sum each counts as positive where it favours this order. In the model, parallel spins lie 7.1 meV per spin above this order, with the structure held.", "In the model this order is stable against every small turn, so no spiral, canting or other order lies lower.", "The remaining notes are on the crystal's structure and ground state.", "Two compounds that might be among its lowest competing phases, W₈O₂₁ (from the Materials Project, space group Pbam, with 116 atoms in its primitive cell) and W₂₅O₇₃ (from the Materials Project, space group P2/c, with 196 atoms in its primitive cell), went uncalculated, so the energy above the hull may be too low."]}, "run_times": {"this_property": ["r²SCAN+U single point, 14 runs (28 atoms, 30 k-points, spin-polarised): 9 to 24 s each on 16 vCPUs, summing to 3.1 min.", "r²SCAN+U single point, 2 runs (14 atoms, 60 k-points, spin-polarised): 18 to 28 s each on 4 vCPUs (AMD EPYC).", "UppASD, classical Heisenberg Monte Carlo temperature scan with the model's ground state and spin waves (4 spins and 28 couplings per cell, supercells of some thousands of spins): 20 s on 16 vCPUs (Intel Xeon).", "Together these used 59 vCPU-minutes."]}}